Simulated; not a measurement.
{"formula": "RbTlIBr", "space_group": "P4/mmm", "property": "refractive index and optical absorption", "method": {"name": "r²SCAN with spin–orbit coupling, by independent particles, with the shift that would give HSE06's gap without the coupling, and without excitons, local fields or phonons", "program": "dft", "known_error": "In our tests it missed 15 measured gaps of compounds of Tl, Pb or Bi by 0.4 eV on average, mostly too low, and eight refractive indices were 4% too high."}, "notes": ["Each transition is smeared by 0.1 eV, which limits how well an onset is placed.", "In our tests on five halides of Tl or Pb, HSE06's gap with the coupling was 0.4 to 1.0 eV narrower than the measured one.", "The remaining notes are on the crystal's structure and ground state.", "Without spin–orbit coupling, the gap in r²SCAN+rVV10 of a halide of Tl or Pb is typically about 10% too narrow.", "With spin–orbit coupling a gap in r²SCAN+rVV10 is usually too narrow, so it needn't be nearer the real one than the gap without."], "values": {"refractive_index_at_long_wavelengths": 1.98, "electronic_permittivity": 3.94, "refractive_index_at_589_nm": 2.1, "refractive_index_at_589_nm_by_polarisation": {"across c": 2.02, "along c": 2.26}, "birefringence_at_long_wavelengths": 0.169, "birefringence_at_589_nm": 0.245, "abbe_number": 9.4, "onset_of_direct_absorption_at_1_per_μm_eV": 2.83, "onset_above_band_gap_eV": 0.05, "onset_of_direct_absorption_at_10_per_μm_eV": 3.49, "direct_absorption_at_589_nm_per_μm": 0, "efficiency_of_an_ideal_solar_cell_0.5_μm_thick_by_direct_absorption_percent": 6.5}, "structure": {"cell": {"a": 4.94, "c": 6.879}, "sites": [["Rb", "1a", 0, 0, 0], ["Tl", "1d", 0.5, 0.5, 0.5], ["I", "1c", 0.5, 0.5, 0], ["Br", "1b", 0, 0, 0.5]], "relaxed_in": "r²SCAN+rVV10", "starting_structure": "a calculated one from the Alexandria database"}, "ground_state": {"method": "r²SCAN+rVV10", "program": "dft", "energy_above_hull_meV_per_atom": 59, "magnetic_order": "none"}, "notes_on_the_results": {"notes": ["Every transition is moved up by 0.35 eV, which without the coupling would make the least direct gap 3.20 eV, as in HSE06. The coupling narrows r²SCAN's least direct gap by 0.41 eV, to 2.43 eV, which the shift makes 2.79 eV. It narrows r²SCAN's band gap by 0.41 eV, and the same change turns the 3.20 eV in HSE06 into 2.79 eV.", "Some polarisation reaches 1 per μm at 2.79 eV, and at 2.89 eV all of them do, a spread of 0.09 eV. By axis, it is first reached at 2.89 eV across c and 2.79 eV along c.", "Up to 10 eV, the mean ε₂, smoothed by 0.1 eV, has peaks of 4.6 at 4.7 eV, 3.3 at 6.3 eV and 4.2 at 8.3 eV.", "Sunlight (AM1.5G) offers 3.2 mA/cm² above the band gap of 2.79 eV, of which a film 500 nm thick on a mirror, with no reflection at its front, absorbs 2.8. With only the radiative loss of a perfect absorber with that gap, a film's efficiency would be 6.5%.", "Without the coupling, by the same functional and shift, absorption would reach 1 per μm at 3.45 eV, which is 0.25 eV above its band gap of 3.20 eV; the spread between polarisations would be 0.51 eV; the index at 589 nm would be 2.04; the Abbe number would be 13.9; a film's efficiency would be 1.7%."]}, "run_times": {"this_property": ["r²SCAN single point, 2 runs (4 atoms): 7 s (64 k-points) and 9 s (216 k-points) on 4 vCPUs (Intel Xeon).", "r²SCAN single point with band energies, 3 runs (4 atoms, 64 k-points): from 8 s (bands at 19 k-points) to 10 s (bands at 60 k-points) on 4 vCPUs (Intel Xeon), summing to 26 s.", "HSE06 single point (4 atoms, 64 k-points): 10 s on 16 vCPUs (Intel Xeon).", "r²SCAN+SOC single point with band energies (4 atoms, 64 k-points, with a search for the band edges over many further k-points): 7 s on 16 vCPUs (Intel Xeon).", "r²SCAN+SOC single point with independent-particle optics (4 atoms, 108 k-points, 13,500-point k-mesh for the optics, 104 bands): 5.2 min on 16 vCPUs (Intel Xeon).", "r²SCAN single point with independent-particle optics (4 atoms, 108 k-points, 13,500-point k-mesh for the optics, 52 bands): 44 s on 16 vCPUs (Intel Xeon).", "r²SCAN single point with independent-particle optics (4 atoms, 96 k-points, 48-point k-mesh for the optics, 52 bands, k·p interpolation between the k-points): 31 s on 4 vCPUs (Intel Xeon).", "Together these used 1.7 vCPU-hours."]}}